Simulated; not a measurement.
{"formula": "NaCeP2Se6", "space_group": "P2_1/c", "property": "relaxed structure and ground state", "method": {"name": "r²SCANh", "program": "dft", "in_general": "The crystal is relaxed with density functional theory in a plane-wave PAW code, using r²SCANh, a hybrid of r²SCAN with a tenth of exact exchange, with spin. DFT starts from a learned potential's guess (PET-MAD or PET-OMat) where that lies near the starting structure, and from the starting structure too where the guess goes far. A few collinear magnetic orders are tried wherever a moment survives, and the relaxation keeps the starting symmetry unless such an order lowers it. All this is at 0 K, for perfectly ordered crystals, without zero-point energy, spin–orbit coupling, a Hubbard U or long-range dispersion forces. Here r²SCAN relaxes each crystal first and searches its magnetic orders. r²SCANh then relaxes it again on a coarser k-mesh, and its energy is corrected to the usual mesh by the change that r²SCAN shows between the two. That leaves an error of about 2 meV per atom in an insulator, and up to 20 in a metal. Where both functionals give a crystal no moments and a gap of over 0.15 eV, and r²SCAN shows that the coarser mesh displaces its structure, that is corrected in the same way.", "caveats": ["Elemental Ce has several states of the f electrons in r²SCANh, and we haven't checked that the lowest is found. So a formation energy is less sure than usual."]}, "notes": ["Ce's 4f electrons are in the valence. Functionals often place such levels poorly, and we haven't tested r²SCANh on them.", "Elemental Ce has several states of the f electrons in r²SCANh, and we haven't checked that the lowest is found. So a formation energy is less sure than usual."], "structure": {"cell": {"a": 12.43, "b": 7.761, "c": 11.774, "beta": 112.83}, "sites": [["Na", "4e", 0.1468, 0.1107, 0.3686], ["Ce", "4e", 0.3446, 0.6082, 0.5852], ["P", "4e", 0.1958, 0.6115, 0.2394], ["P", "4e", 0.321, 0.0976, 0.7435], ["Se", "4e", 0.0907, 0.5045, 0.3307], ["Se", "4e", 0.1188, 0.6969, 0.0493], ["Se", "4e", 0.2108, 0.2086, 0.12], ["Se", "4e", 0.3089, 0.6824, 0.8478], ["Se", "4e", 0.406, 0.1905, 0.9327], ["Se", "4e", 0.449, 0.526, 0.1832]], "relaxed_in": "r²SCANh", "starting_structure": "a measured one from the Crystallography Open Database", "before_relaxation": {"space_group": "P2_1/c", "cell": {"a": 12.142, "b": 7.698, "c": 11.74, "beta": 111.55}, "sites": [["Na", "4e", 0.1402, 0.1071, 0.3767], ["Ce", "4e", 0.3431, 0.6059, 0.5885], ["P", "4e", 0.1934, 0.6123, 0.249], ["P", "4e", 0.3186, 0.0991, 0.7478], ["Se", "4e", 0.0863, 0.5017, 0.3432], ["Se", "4e", 0.1132, 0.7015, 0.0594], ["Se", "4e", 0.2031, 0.2074, 0.1269], ["Se", "4e", 0.3101, 0.6794, 0.8541], ["Se", "4e", 0.4062, 0.1951, 0.9365], ["Se", "4e", 0.4485, 0.5257, 0.182]]}}, "values": {"volume_Å3_per_atom": 26.17, "density_g_per_cm3": 4.43, "formation_energy_eV_per_atom": -0.993, "band_gap_eV": 2.7, "least_direct_gap_eV": 2.73, "magnetic_order": "ferromagnetic", "net_spin_moment_μB_per_formula_unit": 1.0, "largest_atomic_spin_moment_μB": 1.0}, "measured": ["Measured at an unlisted temperature: a = 12.142 Å, b = 7.698 Å, c = 11.740 Å and β = 111.55° (Aitken et al., Inorganic Chemistry, 2001; COD 4317421). The relaxed volume is 2.6% larger. In the measured cell, the relaxed fractional coordinates put every atom within 0.18 Å of its measured place."], "notes_on_the_results": {"notes": ["Relaxed NaCeP₂Se₆: space group P2_1/c, 40 atoms in the primitive cell, 26.17 Å³ per atom, 4.43 g/cm³", "Neighbours: Na has 7 Se at 3.09 to 3.40 Å [1 more Se at 3.84 Å]. Ce has 9 Se at 3.07 to 3.50 Å. P1 and P2 have 3 Se at 2.15 to 2.20 Å and 1 P at 2.24 Å. Se1 has 1 P at 2.15 Å, 2 Na at 3.09 and 3.13 Å and 1 Ce at 3.50 Å. Se2 has 1 P at 2.17 Å, 1 Ce at 3.07 Å and 1 Na at 3.30 Å. Se3 has 1 P at 2.17 Å, 1 Ce at 3.08 Å and 2 Na at 3.09 and 3.40 Å. Se4 and Se5 have 1 P at 2.18 to 2.19 Å, 1 Na at 3.11 to 3.38 Å and 2 Ce at 3.11 to 3.34 Å. Se6 has 1 P at 2.20 Å and 2 Ce at 3.11 and 3.15 Å. The shortest Ce–P distance is 3.75 Å and Na–P 3.80 Å.", "Formation energy: −0.993 eV per atom, from bcc Na (space group Im-3m), double hcp Ce (space group P6_3/mmc, ferrimagnetic in the lowest state that our search found in r²SCANh; r²SCANh puts this form 228 meV per atom lower than fcc Ce), black P (space group Cmce; measured enthalpies usually start from red P or else from white P, which lies higher) and trigonal Se (space group P3_121).", "Magnetism: ferromagnetic, with a net moment of 1.00 μB per formula unit (μ₀M = 0.045 T). The pairs that Se bridges at over 140° are Ce–Se–Ce at 6.29 Å (154°). The moments within atomic spheres, whose radii are about 0.4 of each atom's shortest bond and so grow with it, are Ce 1.00 μB. This order is the lowest that a search in r²SCAN found from 14 collinear starts. r²SCANh didn't give both parallel and opposed spins in states that can be compared, so no energy between orders is given. In r²SCAN itself, the best order with opposed spins lies within 0.1 meV per Ce of parallel spins.", "r²SCAN had relaxed the crystal to 26.04 Å³ per atom.", "Band gap (r²SCANh): 2.70 eV, indirect, from Γ to a point near k = (0, 0.33, 0). At their nearest, the two edges' k-points lie 0.27 Å⁻¹ apart. Both edges belong to the majority spin. The least direct gap within one spin is 2.73 eV, at Γ. On this structure r²SCAN's gap is 0.99 eV, and direct, at the zone-boundary point k = (0.5, 0, 0). Here k is in the reciprocal axes of the conventional cell."]}, "run_times": {"this_calculation": ["The learned potential PET-MAD, first guess at the structure, which DFT may not use (40 atoms): 13 s on 4 vCPUs (Intel Xeon).", "r²SCAN single point, 20 runs: from 41 s (40 atoms, 18 k-points, light settings) to 48 min (80 atoms, 30 k-points, spin-polarised) on 16 vCPUs, summing to 2.0 h.", "r²SCAN single point, 4 runs (spin-polarised): from 6.0 min (40 atoms, 60 k-points) to 22 min (80 atoms, 30 k-points) on 32 vCPUs (AMD EPYC), summing to 44 min.", "r²SCAN single point (40 atoms, 2 k-points, spin-polarised): 4.5 min on 4 vCPUs (Intel Xeon).", "r²SCAN relaxation (40 atoms, 24 k-points, spin-polarised, 8 steps): 13 min on 16 vCPUs (AMD EPYC).", "r²SCANh single point, 2 runs (40 atoms, 2 k-points, spin-polarised): 43 to 49 min each on 16 vCPUs.", "r²SCANh single point (40 atoms, 9 k-points, spin-polarised): 29 min on 32 vCPUs (AMD EPYC).", "PBEsol+U single point, with its SCF unconverged, 3 runs (40 atoms, 4 k-points, spin-polarised): 8.7 to 12 min each on 4 vCPUs, summing to 30 min.", "PBEsol+U single point (40 atoms, 4 k-points, spin-polarised): 6.1 min on 16 vCPUs (AMD EPYC).", "PBEsol+U single point (40 atoms, 4 k-points, spin-polarised): 3.7 min on 4 vCPUs (AMD EPYC).", "PBEsol+U search for the lowest filling of the orbitals (40 atoms, 4 k-points, spin-polarised, light settings): 4.0 min on 4 vCPUs (AMD EPYC).", "r²SCANh relaxation (40 atoms, 2 k-points, spin-polarised, 8 steps): 3.0 h on 16 vCPUs (AMD EPYC).", "r²SCAN single point, with its SCF unconverged (40 atoms, 48 k-points, spin-polarised): 9.0 min on 16 vCPUs (AMD EPYC).", "r²SCAN single point with band energies, 2 runs (40 atoms, 48 k-points, spin-polarised): 15 min (bands at 17 k-points) and 20 min (bands at 63 k-points) on 16 vCPUs.", "r²SCANh single point with band energies (40 atoms, 9 k-points, bands at 1 k-point, spin-polarised): 28 min on 32 vCPUs (AMD EPYC).", "Together these used 178 vCPU-hours."]}}